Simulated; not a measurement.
{"formula": "SrPd2Al9", "space_group": "I4_1/amd", "property": "surface energy and work function", "of": {"face": "(1 0 1)", "terminations": ["Sr, with 2 Al at 0.38 Å beneath it as cut", "2 Al, with 2 Al at 0.45 Å and 3 Al at 0.80 Å beneath it as cut"]}, "method": {"name": "r²SCAN on a slab", "program": "dft", "known_error": "In our r²SCAN tests, work functions were 0.2 eV too low on average and up to 0.7 (37 faces of 16 crystals), and five elements' mean surface energies within 21% of measurement; compounds' are untested."}, "notes": ["The surface stress is rough: in our test on one face of a metal, it went from 0.8 to 1.9 N/m with the mesh and the thickness.", "The cut breaks 22.9 Al–Al (2.65 to 2.99 Å), 20.0 Sr–Al (3.38 to 3.59 Å), 7.2 Pd–Al (2.67 to 2.84 Å) and 4.3 Sr–Pd (3.81 Å) bonds per nm², for the two new faces together.", "The slab's two sides differ, so its energy and stress are their means, and any pair of numbers is in the order of the terminations.", "The slab is bare and stoichiometric. A learned potential (PET-OMat) chose its cut and starting positions, from which r²SCAN relaxed it, with its middle held. A reconstruction may have been missed, and no other thickness was tried."], "structure": {"origin_choice": 2, "cell": {"a": 10.784, "c": 7.174}, "sites": [["Sr", "4a", 0, 0.75, 0.125], ["Pd", "8d", 0, 0, 0.5], ["Al", "4b", 0, 0.25, 0.375], ["Al", "32i", 0.1228, 0.0478, 0.1847]], "relaxed_in": "r²SCAN", "starting_structure": "a calculated one from the Alexandria database", "slab": {"atoms": 48, "thickness_A": 11.9, "surface_cell": {"a": 8.43, "b": 8.43, "gamma": 79.6}}}, "values": {"mean_surface_energy_J_per_m2": 0.84, "work_function_eV": [3.38, 4.12], "mean_tensile_surface_stress_averaged_over_directions_N_per_m": 1.2, "outer_atoms_move_out_from_slab_middle_A": [{"Sr": -0.06}, {"Al": -0.21}]}, "ground_state": {"method": "r²SCAN", "program": "dft", "energy_above_hull_meV_per_atom": 22, "magnetic_order": "none"}, "notes_on_the_results": {"notes": ["Another cut of this face gives 0.87 J/m², as the mean of its two sides.", "Another cut of this face gives 0.9 J/m²."]}, "run_times": {"this_property": ["The learned potential PET-OMat, first guess at the structure, which DFT may not use (24 atoms): 7 s on 4 vCPUs (Intel Xeon).", "The learned potential PET-OMat, screening and relaxations of candidate slabs, 5 runs: from 63 s (at most 112 atoms, 1 face) to 4.2 min (at most 112 atoms, 10 faces) on 16 vCPUs (Intel Xeon), summing to 11 min.", "r²SCAN relaxation in a fixed cell, 7 runs (cell with vacuum): from 47 s (48 atoms, 25 k-points, 6 steps) to 4.1 min (96 atoms, 15 k-points, 5 steps) on 16 vCPUs, summing to 14 min.", "r²SCAN single point, 12 runs: from 21 s (24 atoms, 539 k-points) to 4.0 min (96 atoms, 28 k-points, cell with vacuum) on 16 vCPUs, summing to 21 min.", "Together these used 12 vCPU-hours.", "These runs were for 7 cuts of its faces together."]}}